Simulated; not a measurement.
{"formula": "Li2PbHfF8", "space_group": "I-4", "property": "electric field gradients and quadrupole couplings", "method": {"name": "r²SCAN", "program": "dft", "known_error": "In our tests on 74 crystals, 83 quadrupole couplings of various elements lay typically 10% from the measured ones, and within 25% four times in five, though small ones can be far off."}, "notes": ["The gradients are for atoms at rest. Vzz is the tensor's principal value of largest size. A coupling is the size of eQVzz/h, for the isotope's tabulated quadrupole moment Q (Stone, IAEA, INDC(NDS)-0833, 2021). A site's number counts its element's sites in the structure's order.", "Spin–orbit coupling is left out, which can move the gradients at and beside Pb and Hf. In our tests it moved some heavy elements' by next to nothing, and Bi's in Bi₂Se₃ by over half.", "We haven't compared a gradient at Pb with measurement, so the known error doesn't cover it.", "The remaining notes are on the crystal's structure and ground state.", "The gap of a halide in r²SCAN is typically 25 to 35% too narrow, by our tests.", "With spin–orbit coupling a gap in r²SCAN is usually too narrow, so it needn't be nearer the real one than the gap without."], "structure": {"cell": {"a": 5.171, "c": 11.134}, "sites": [["Li", "2a", 0, 0, 0], ["Li", "2c", 0, 0.5, 0.25], ["Pb", "2b", 0, 0, 0.5], ["Hf", "2d", 0, 0.5, 0.75], ["F", "8g", 0.1259, 0.2836, 0.9062], ["F", "8g", 0.1866, 0.7885, 0.3104]], "relaxed_in": "r²SCAN", "starting_structure": "a calculated one, made by putting other elements into a structure from the Materials Project or the Crystallography Open Database and relaxing it with the learned potential PET-OMat"}, "values": {"sites": {"Li1": {"Vzz_1e21_V_per_m2": -0.007, "asymmetry": 0.0, "Vzz_axis": "along c", "isotope": "7Li", "quadrupole_coupling_size_MHz": 0.007, "highest_NQR_line_MHz": 0.0035}, "Li2": {"Vzz_1e21_V_per_m2": 0.23, "asymmetry": 0.0, "Vzz_axis": "along c", "isotope": "7Li", "quadrupole_coupling_size_MHz": 0.22, "highest_NQR_line_MHz": 0.11}, "Pb": {"Vzz_1e21_V_per_m2": -3.01, "asymmetry": 0.0}, "Hf": {"Vzz_1e21_V_per_m2": 1.32, "asymmetry": 0.0, "isotope": "177Hf", "quadrupole_coupling_size_MHz": 108, "highest_NQR_line_MHz": 23.1}, "F1": {"Vzz_1e21_V_per_m2": 5.73, "asymmetry": 0.75}, "F2": {"Vzz_1e21_V_per_m2": 5.79, "asymmetry": 0.77}}}, "ground_state": {"method": "r²SCAN", "program": "dft", "energy_above_hull_meV_per_atom": 12, "magnetic_order": "none"}, "run_times": {"this_property": ["r²SCAN single point with electric field gradients (12 atoms, 245 k-points): 12 s on 4 vCPUs (AMD EPYC)."]}}